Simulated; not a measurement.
{"title": "The resistivity that dilute N adds to CaSi", "method": "Plane-wave PAW DFT in our DFT code, at 570 eV with a Fermi–Dirac smearing of 0.1 eV. In a small cell of 64 sites, r²SCAN relaxed each defect from one or more shaken starts with no symmetry, and the lowest end was searched for lower electronic and magnetic states in each functional but LAK, which is run without spin, and only where r²SCAN finds no moment. A moment that gains under 0.01 eV is dropped. That form, and up to two within 0.2 eV of it, were then relaxed with their symmetry held in a large cell of 192 sites at the crystal's own lattice, which chose between them. The resistivity is that of a lone defect in the infinite metal, to all orders in the large cell's self-consistent potential (on 3×3×3 k-points), and is averaged over its equivalent sites and orientations. One at.% is one defect for each 100 of the crystal's atoms. PBEsol, RPBE and LAK take the same structure, scaled to their own volume of the crystal. It's the cold, dilute limit, with no phonons, clusters or Kondo effect, and with no spin–orbit coupling unless that is named.", "our tests": "In our r²SCAN tests on about ten symmetric defects in six good metals, a denser mesh or a smearing of 0.04 eV changed the resistivity by at most 2%, and a cell of half the size by at most 4% (or 5% for one very weak scatterer). On 28 impurities' places, about twice as many fresh starts of the same kinds found nothing lower by more than about 0.01 eV, but other kinds of start often did. The functionals' spread is no bound on the error. Every guest between the sites also had a separate search, which began with it in a host atom's place. That found a lower form for about one in twelve, all in compounds, and their records give that form or tell of it. About half of all the guests between the sites also had a wider search in VASP, which led to a form lower than ours for about 4% of them, so some of the rest probably have one too. Where H, B, C, N, O, F, P, S, Cl or Ar stands for a host atom, it was also searched from farther off that site. That found a lower form or pair at about one site in five, as their records say. Other guests had that search only in a few roomy hosts. About 600 of the searched sites also had a wider search in VASP, which led to a still lower form or pair at about 4% of them, so some of the rest probably have one too.", "lab check": "This method passed its lab check on elemental metals. The main method differed from the measured residual resistivities of 67 solutes and vacancies, in 12 elemental metals, by 30% on average, where our limit for passing is 35%. The 6 vacancies were off by a factor of 1.6 on average (5 too high), and the 12 solutes in cobalt by a factor of 1.6 on average (11 too low). The worst was a magnetic solute, too low by a factor of 4.9 in r²SCAN, but within a quarter in three other functionals. The main method differed from 6 less certain values, among them Ru's only two, by a factor of 2.3 on average. We found no measurement for Rh, Ir or a compound.", "host": {"formula": "CaSi", "structure": "CrB type", "space group": "Cmcm (63)", "a, b and c in r²SCAN, Å": [4.542, 10.705, 3.899]}, "defects": [{"defect": "N between the sites", "the added resistivity in the dilute limit, in µΩ·cm per at.%, as a mean over directions": {"r²SCAN": 41.2, "PBEsol": 36.3, "RPBE": 37.5, "LAK": 47.6}, "the methods' range, as % of their mean": 28, "that resistivity along each axis, in r²SCAN": {"a": 38.9, "b": 63.7, "c": 21.0}, "that resistivity from the small cell, in r²SCAN": {"relaxed": 41.0}, "the relaxed defect, in r²SCAN": {"nearest atoms' distances from it, Å (and those of their sites in the perfect crystal)": ["1 Si at 1.70 (1.47)"], "largest move of a host atom, Å": 0.23, "swelling of the crystal at a fixed number of sites, Å³, from the stress": 8.2, "Bader charge, e": -2.11, "host atoms' median Bader charges, e": {"Ca": 1.33, "Si": -1.33}}, "search": {"starts": 7, "of which ended in this form": 3, "next lowest ends, in r²SCAN": [{"eV higher, in the small cell": 1.05, "nearest atoms": {"Si": 2}, "shortest distance, Å": 1.75}, {"eV higher, in the small cell": 1.17, "nearest atoms": {"Si": 2}, "shortest distance, Å": 1.91}, {"eV higher, in the small cell": 1.38, "nearest atoms": {"Si": 2, "Ca": 2}, "shortest distance, Å": 1.86}]}}, {"defect": "N bound to a vacancy on the Ca site", "the added resistivity in the dilute limit, in µΩ·cm per at.%, as a mean over directions": {"r²SCAN": 75.7, "PBEsol": 62.1, "RPBE": 65.3, "LAK": 93.0}, "the methods' range, as % of their mean": 42, "that resistivity along each axis, in r²SCAN": {"a": 67.2, "b": 115.0, "c": 44.9}, "that resistivity from the small cell, in r²SCAN": {"relaxed": 77.7, "with the host's atoms left on their sites": 84.7}, "the relaxed defect, in r²SCAN": {"nearest atoms' distances from it, Å (and those of their sites in the perfect crystal)": ["1 Si at 1.70 (1.46)"], "largest move of a host atom, Å": 0.25, "distance from the site's middle, Å": 3.79, "swelling of the crystal at a fixed number of sites, Å³, from the stress": 5.5, "Bader charge, e": -2.12, "host atoms' median Bader charges, e": {"Ca": 1.33, "Si": -1.33}}, "search": {"starts": 10, "of which ended in this form": 2, "next lowest ends, in r²SCAN": [{"eV higher, in the small cell": 0.78, "nearest atoms": {"Si": 1}, "shortest distance, Å": 1.68}, {"eV higher, in the small cell": 1.19, "nearest atoms": {"Si": 2}, "shortest distance, Å": 1.76}, {"eV higher, in the small cell": 1.55, "nearest atoms": {"Si": 2}, "shortest distance, Å": 1.74}]}}, {"defect": "N off the middle of the Si site", "the added resistivity in the dilute limit, in µΩ·cm per at.%, as a mean over directions": {"r²SCAN": 52.2, "PBEsol": 44.4, "RPBE": 47.1, "LAK": 60.6}, "the methods' range, as % of their mean": 32, "that resistivity along each axis, in r²SCAN": {"a": 37.0, "b": 90.2, "c": 29.5}, "that resistivity from the small cell, in r²SCAN": {"relaxed": 50.9, "with the host's atoms left on their sites": 51.0}, "the relaxed defect, in r²SCAN": {"nearest atoms' distances from it, Å (and those of their sites in the perfect crystal)": ["1 Si at 1.82 (2.31)"], "largest move of a host atom, Å": 0.49, "distance from the site's middle, Å": 1.19, "swelling of the crystal at a fixed number of sites, Å³, from the stress": -5.0, "Bader charge, e": -2.05, "host atoms' median Bader charges, e": {"Ca": 1.33, "Si": -1.33}}, "search": {"starts": 7, "of which ended in this form": 5, "next lowest ends, in r²SCAN": [{"eV higher, in the large cell": 0.15, "nearest atoms": {"Ca": 5}, "shortest distance, Å": 2.22}, {"eV higher, in the small cell": 0.79, "nearest atoms": {"Si": 2}, "shortest distance, Å": 1.92}]}, "doubts": ["Some of these results are doubtful; see the notes after them."], "notes_on_the_results": {"doubts": ["In r²SCAN it lies 0.2 eV above two separate defects, N between the sites and a vacancy on the Si site, so it's probably only metastable against parting into those."]}}], "where it sits": {"about": "Each place's energy over the lowest one's, in eV, with any host atom that it replaces returned to the crystal. Vibrations are left out, and this doesn't say how much dissolves. The energies depend on the host's chemical potentials, and are given at the two outer bounds, where one of its own point defects costs nothing. A compound that forms a second phase first can stop an eV or more short of either. A functional is left out if those defects lack it, or if in it they would form by themselves. A place that is lowest at both bounds is lowest at any composition, and otherwise these don't settle it.", "at the bound that is rich in Ca": {"between the sites": {"r²SCAN": 0.0, "PBEsol": 0.0, "RPBE": 0.0}, "bound to a vacancy on the Ca site": {"r²SCAN": 2.82, "PBEsol": 3.12, "RPBE": 2.45}, "off the middle of the Si site": {"r²SCAN": 0.23, "PBEsol": 0.06, "RPBE": 0.24}}, "at the bound that is rich in Si": {"between the sites": {"r²SCAN": 0.0, "PBEsol": 0.0, "RPBE": 0.0}, "bound to a vacancy on the Ca site": {"r²SCAN": 0.24, "PBEsol": 0.57, "RPBE": 0.22}, "off the middle of the Si site": {"r²SCAN": 2.81, "PBEsol": 2.61, "RPBE": 2.47}}, "halfway between those": {"between the sites": {"r²SCAN": 0.0, "PBEsol": 0.0, "RPBE": 0.0}, "bound to a vacancy on the Ca site": {"r²SCAN": 1.53, "PBEsol": 1.85, "RPBE": 1.33}, "off the middle of the Si site": {"r²SCAN": 1.52, "PBEsol": 1.33, "RPBE": 1.36}}}, "series": ["The resistivity of N between the sites in conductors for wiring", "The resistivity of foreign atoms between the sites of CaSi", "The resistivity of N in place of an atom in conductors for wiring", "The resistivity of foreign atoms on the Ca site of CaSi", "The resistivity of foreign atoms on the Si site of CaSi"], "structures, in r²SCAN": {"crystal": {"primitive vectors, Å": [[0.0, 0.0, -3.899], [-4.5422, 0.0, 0.0], [-2.2711, 5.3524, 0.0]], "atoms, Å": ["Ca -2.2711 3.8699 -2.9242", "Ca -4.5422 1.4825 -0.9747", "Si -2.2711 0.7349 -2.9242", "Si -4.5422 4.6175 -0.9747"], "supercell, in primitive vectors": [[0, -4, 0], [3, 1, 2], [-3, 1, 2]]}, "N between the sites": {"place in the crystal, Å": [1.27, -1.816, -0.975], "nearest atoms, from there": ["N 0 0 0", "Si 1.174 1.234 0", "Ca 0.926 -2.047 0", "Ca -1.23 0.296 1.877", "Ca -1.23 0.296 -1.877", "Si 1.004 2.654 -1.988", "Si 1.004 2.654 1.988", "Ca -1.262 3.31 0", "Si -1.295 -2.868 1.986", "Si -1.295 -2.868 -1.986", "Si -3.624 1.092 0", "Ca 3.302 0.349 1.963", "Ca 3.302 0.349 -1.963", "Ca -3.537 -2.07 0", "Si 1.023 1.095 3.893", "Si 1.023 1.095 -3.893", "Si -1.293 -4.303 0", "Ca 0.988 -2.063 3.898", "Ca 0.988 -2.063 -3.898", "Ca 3.298 3.3 0", "Si 3.262 -2.791 1.946", "Si 3.262 -2.791 -1.946", "Si -3.541 2.551 -1.946", "Si -3.541 2.551 1.946", "Ca -1.271 3.299 -3.892", "Ca -1.271 3.299 3.892"]}, "N bound to a vacancy on the Ca site": {"place in the crystal, Å": [-2.271, 3.87, -2.924], "nearest atoms, from there": ["Si 2.071 0.89 1.892", "Si 2.293 0.789 -1.943", "Si -2.308 0.773 -1.946", "Si -2.33 0.784 1.959", "Si -2.343 2.218 0.003", "Si 0.008 -3.252 0.002", "Si 2.329 2.336 -0.055", "Ca -0.003 2.865 -1.876", "Ca -0.024 2.878 1.879", "Ca -2.197 -2.336 1.9", "Ca -2.204 -2.344 -1.897", "Ca 2.223 -2.35 -1.893", "N 3.244 -0.339 1.931", "Ca 2.294 -2.369 1.905", "Ca 0.001 0.012 -3.851", "Ca -0.027 0.029 3.883", "Ca 4.503 -0.026 0.071", "Ca -4.562 0.019 0.002", "Si 0.013 -3.144 3.883", "Si 0.002 -3.148 -3.883", "Si -2.28 2.228 -3.89", "Si 2.283 2.223 -3.895", "Si -2.303 2.239 3.899", "Si 0.004 -4.666 -1.968", "Si 0 -4.666 1.969", "Si 2.265 2.327 3.932", "Si -4.523 -3.12 0.001"]}, "N off the middle of the Si site": {"place in the crystal, Å": [-2.271, 0.735, -2.924], "nearest atoms, from there": ["N 0 0.639 1.004", "Si 0 -1.002 1.791", "Si 0 -1.562 -2.061", "Ca 0 2.873 0.176", "Ca 2.182 0.686 -1.945", "Ca -2.182 0.686 -1.945", "Ca 2.193 0.83 1.968", "Ca -2.193 0.83 1.968", "Ca 2.219 -2.209 -0.028", "Ca -2.219 -2.209 -0.028", "Si 0 -0.048 -3.946", "Si 0 -0.007 4.019", "Si -4.479 0.01 -0.003", "Si 4.479 0.01 -0.003", "Si 2.254 3.821 -1.917", "Si -2.254 3.821 -1.917", "Ca 0 -4.548 1.914", "Si 2.28 3.915 1.975", "Si -2.28 3.915 1.975", "Ca 2.239 -2.152 3.867", "Ca -2.239 -2.152 3.867", "Ca 0 3.107 -3.906", "Ca 0 -4.601 -1.988", "Ca 0 3.135 3.911", "Ca 2.246 -2.238 -3.918", "Ca -2.246 -2.238 -3.918"]}}, "run_times": ["r²SCAN relaxation of the perfect crystal in our DFT code (4 atoms): 26 s on 8 vCPUs (AMD EPYC).", "r²SCAN relaxations from several starts, without symmetry, in our DFT code, 3 runs (64 to 65 atoms): 1,764 to 1,922 s each on 16 vCPUs (AMD EPYC, Intel Xeon, Intel Xeon 6975P-C).", "r²SCAN search for lower electronic states in our DFT code, 3 runs (64 to 65 atoms): 381 to 679 s each on 16 vCPUs (Intel Xeon).", "PBEsol stresses of the perfect crystal, for its volume, in our DFT code (4 atoms): 43 s on 8 vCPUs (AMD EPYC).", "PBEsol search for lower electronic states in our DFT code, 3 runs (64 to 65 atoms): 140 to 450 s each on 16 vCPUs (AMD EPYC, AMD EPYC 9755, Intel Xeon).", "RPBE stresses of the perfect crystal, for its volume, in our DFT code (4 atoms): 46 s on 8 vCPUs (AMD EPYC).", "RPBE search for lower electronic states in our DFT code, 3 runs (64 to 65 atoms): 252 to 496 s each on 16 vCPUs (Intel Xeon, Intel Xeon 6975P-C).", "r²SCAN relaxation in our DFT code, in which at least one calculation stopped for want of memory, 2 runs: 216 to 864 s each on 16 vCPUs (AMD EPYC, AMD EPYC 9R45).", "r²SCAN relaxation in our DFT code, 2 runs (192 to 193 atoms): 29 to 30 s each on one H100.", "r²SCAN residual resistivity in our DFT code, 8 runs (64 to 193 atoms): 132 to 1,406 s each on 16 vCPUs (AMD EPYC, AMD EPYC 9755, Intel Xeon, Intel Xeon 6975P-C, Intel Xeon Platinum 8259CL).", "PBEsol residual resistivity in our DFT code, in which at least one calculation stopped for want of memory: 408 s on 16 vCPUs (Intel Xeon 6975P-C).", "PBEsol residual resistivity in our DFT code (193 atoms): 27 s on one H100.", "RPBE residual resistivity in our DFT code, in which at least one calculation stopped for want of memory: 513 s on 16 vCPUs (Intel Xeon 6975P-C).", "RPBE residual resistivity in our DFT code (193 atoms): 22 s on one H100.", "LAK stresses of the perfect crystal, for its volume, in our DFT code (4 atoms): 44 s on 8 vCPUs (AMD EPYC).", "LAK residual resistivity in our DFT code, in which at least one calculation stopped for want of memory, 3 runs: 63 to 169 s each on 16 vCPUs (AMD EPYC, Intel Xeon 6975P-C).", "LAK residual resistivity in our DFT code, 3 runs (192 to 193 atoms): 33 to 52 s each on one H100.", "r²SCAN single point on the perfect supercell in our DFT code, 2 runs (64 to 192 atoms): 20 to 118 s each on 16 vCPUs (AMD EPYC, Intel Xeon 6975P-C).", "PBEsol single point on the perfect supercell in our DFT code (192 atoms): 81 s on 16 vCPUs (Intel Xeon 6975P-C).", "RPBE single point on the perfect supercell in our DFT code (192 atoms): 89 s on 16 vCPUs (AMD EPYC 9755).", "r²SCAN stresses of the perfect crystal, for its volume, in our DFT code (4 atoms): 25 s on 8 vCPUs (AMD EPYC).", "PBEsol residual resistivity in our DFT code, 2 runs (192 atoms): 824 to 925 s each on 16 vCPUs (Intel Xeon).", "RPBE residual resistivity in our DFT code, 2 runs (192 atoms): 416 to 1,342 s each on 16 vCPUs (AMD EPYC, Intel Xeon).", "r²SCAN relaxation in our DFT code, 2 runs (192 atoms): 454 to 1,039 s each on 16 vCPUs (AMD EPYC, AMD EPYC 9755)."]}